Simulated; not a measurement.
{"formula": "Ca3Mn2O7", "space_group": "I4/mmm", "property": "magnetic ground state among collinear orders", "method": {"name": "r²SCAN+U (U = 1.7 eV on Mn)", "program": "dft", "known_error": "On oxides and halides with a U in our tests, it told rightly whether a magnet has a net moment or is an antiferromagnet in 158 of 184, missed measured ordered moments by 0.3 μB on average, and gave an order to 10 of 11 that really have none. Its competing phases and elements may have used one too. Put on one zero, their energies agreed within 0.13 meV per atom in nine of ten, but about one magnetic run in fifty ended in another state."}, "notes": ["The moments are spins alone, and a site's is that within a sphere whose radius is about 0.4 of its atom's shortest bond.", "A real form can lie above another if it is made at high pressure or temperature. DFT can also misrank two forms, as r²SCAN puts rutile above anatase, and hcp Co above bcc.", "In our tests on oxides, the gap in r²SCAN with a U missed measured ones by 0.5 eV on average, and was about as often too wide as too narrow."], "caution": "Some of these results are doubtful; see the notes after them.", "structure": {"cell": {"a": 3.713, "c": 19.227}, "sites": [["Ca", "2a", 0, 0, 0], ["Ca", "4e", 0, 0, 0.1844], ["Mn", "4e", 0, 0, 0.4007], ["O", "2b", 0, 0, 0.5], ["O", "4e", 0, 0, 0.3028], ["O", "8g", 0, 0.5, 0.098]], "relaxed_in": "r²SCAN+U (U = 1.7 eV on Mn)", "starting_structure": "a calculated one from the Materials Project"}, "values": {"magnetic_order": "antiferromagnetic", "kind_of_order_is_decided_in_this_method": true, "net_moment_μB_per_formula_unit": 0.0, "site_moments_μB": {"Mn": [2.47, -2.47]}, "list_of_orders": [{"order": "the ground state's order (spins opposed in all of the Mn–Mn pairs at 3.72 Å, all at 3.83 Å and half at 6.34 Å)", "energy_meV_per_magnetic_atom": -69}, {"order": "spins opposed in all of the Mn–Mn pairs at 3.72 Å, none at 3.83 Å and half at 6.34 Å", "energy_meV_per_magnetic_atom": -67}, {"order": "spins opposed in half of the Mn–Mn pairs at 3.72 Å, all at 3.83 Å and half at 6.34 Å", "energy_meV_per_magnetic_atom": -47}, {"order": "spins opposed in half of the Mn–Mn pairs at 3.72 Å, none at 3.83 Å and half at 6.34 Å", "energy_meV_per_magnetic_atom": -39}, {"order": "parallel spins", "energy_meV_per_magnetic_atom": 0}]}, "ground_state": {"method": "r²SCAN+U", "program": "dft", "energy_above_hull_meV_per_atom": 24}, "notes_on_the_results": {"notes": ["By their coarse meshes of k-points, the list's energies can be several meV off.", "Another structure of this formula, a measured one (COD 2012432) in space group Cmc2_1, lies 18 meV per atom below the crystal.", "Spins are opposed in all of the Mn–Mn pairs at 3.71 Å and in all at 3.82 Å. The pairs that O bridges at over 140° are Mn–O–Mn at 3.71 Å (178°) and 3.82 Å (180°), all opposed.", "This is the lowest state found from 14 collinear starts. The list's distances and energies, per Mn, are from rougher runs with fewer k-points, on the structure relaxed from parallel spins. With the two compared states relaxed and with the full k-points, this state lies 70 meV per Mn below parallel spins. The list leaves out further states, from −13.2 up."]}}